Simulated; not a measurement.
{"series": "CH₃OH splitting across the bonds of hydrogenated amorphous silicon carbonitride (SiCN:H) with 39% H", "what_changes": "the bond", "about": "These values are gathered from the members' own records, and the series may have further members that aren't given here. A pair of members is compared in the methods that have both. The methods disagree on it if two put it in opposite orders, each by more than any stated margin, and it's otherwise too close to tell if one is within that margin. Signs are counted likewise. A percentage is null where the mean size is within the margin. Agreement between methods doesn't show that they're right.", "quantities": [{"quantity": "the lowest top over the free gas, in eV", "methods_and_checks": ["Plane-wave PAW DFT in VASP 6.6.1, at Γ, in periodic amorphous cells with no surface, which a learned potential quenched or annealed and DFT relaxed. The learned potential PET-MAD searched the bonds, and r²SCAN+rVV10 repeated a few. The other methods are single points at its structures. A molecule H–Y splits across a bond M–X, to give M–Y and X–H. It reacts, with no second one to help it, and energies have no zero-point term. A top is a path's highest saddle, and its barrier counts from the lowest minimum found before it, inside the film. A lowest value is among the few bonds that DFT repeated, and a typical one is a mean over about three near the potential's median. Energies over the free gas include the strain of making room in a cell of fixed volume, which a surface would spare, and which can outweigh the bonds' own energies in a dense film or for a large molecule. At a metal, Y usually ends among several cations, of which M is only one and needn't be the nearest, so a film's different bonds can give much the same products. In a silicate X may have no second Si, so that the reaction there cuts no bridge between two Si. These reactions missed our thin check against measurements: the lowest energies of reaction were about 1.1 eV (530%) too low, the measured ones lay between our lowest and typical ones, and one of three orders was wrong. In small molecules all four functionals put such tops about 0.2 eV (15%) under CCSD(T)'s, so their agreement doesn't bound the error. A typical value is also unsure by about 0.2 eV (11 to 27%), from the choice of bonds. In films with a metal, a harder search moved values by up to 0.4 eV (about half their size), and a large molecule's typical ones by far more."], "members": [{"member": "Si–C", "r²SCAN+rVV10": 0.34, "r²SCAN": 0.68, "rev-vdW-DF2": 0.42, "PBE0-D3(BJ)": 0.4}, {"member": "Si–CH₃", "r²SCAN+rVV10": 1.21, "r²SCAN": 1.58, "rev-vdW-DF2": 1.18, "PBE0-D3(BJ)": 1.31}, {"member": "Si–H", "r²SCAN+rVV10": 0.87, "r²SCAN": 1.23, "rev-vdW-DF2": 0.89, "PBE0-D3(BJ)": 0.97}, {"member": "Si–N", "note": "M and X stay bonded.", "r²SCAN+rVV10": 0.34, "r²SCAN": 0.68, "rev-vdW-DF2": 0.39, "PBE0-D3(BJ)": 0.38}], "agreement": {"margin": 0.1, "all methods": {"on_each_member's_sign": {"agree": 4, "disagree": 0}, "on_each_pair's_order": {"agree": 5, "disagree": 0, "too_close_to_tell": 1}}, "r²SCAN against r²SCAN+rVV10": {"on_each_member's_sign": {"agree": 4, "disagree": 0}, "on_each_pair's_order": {"agree": 5, "disagree": 0, "too_close_to_tell": 1}, "mean_difference": 0.353, "mean_absolute_difference_as_percent_of_the_mean_size": 51.1, "mean_absolute_difference_in_changes_between_members_as_percent_of_their_mean_size": 3.5}, "rev-vdW-DF2 against r²SCAN+rVV10": {"on_each_member's_sign": {"agree": 4, "disagree": 0}, "on_each_pair's_order": {"agree": 5, "disagree": 0, "too_close_to_tell": 1}, "mean_difference": 0.03, "mean_absolute_difference_as_percent_of_the_mean_size": 6.5, "mean_absolute_difference_in_changes_between_members_as_percent_of_their_mean_size": 11.5}, "PBE0-D3(BJ) against r²SCAN+rVV10": {"on_each_member's_sign": {"agree": 4, "disagree": 0}, "on_each_pair's_order": {"agree": 5, "disagree": 0, "too_close_to_tell": 1}, "mean_difference": 0.075, "mean_absolute_difference_as_percent_of_the_mean_size": 10.9, "mean_absolute_difference_in_changes_between_members_as_percent_of_their_mean_size": 7.0}}}, {"quantity": "the barrier at the bond with the lowest top, in eV", "methods_and_checks": ["Plane-wave PAW DFT in VASP 6.6.1, at Γ, in periodic amorphous cells with no surface, which a learned potential quenched or annealed and DFT relaxed. The learned potential PET-MAD searched the bonds, and r²SCAN+rVV10 repeated a few. The other methods are single points at its structures. A molecule H–Y splits across a bond M–X, to give M–Y and X–H. It reacts, with no second one to help it, and energies have no zero-point term. A top is a path's highest saddle, and its barrier counts from the lowest minimum found before it, inside the film. A lowest value is among the few bonds that DFT repeated, and a typical one is a mean over about three near the potential's median. Energies over the free gas include the strain of making room in a cell of fixed volume, which a surface would spare, and which can outweigh the bonds' own energies in a dense film or for a large molecule. At a metal, Y usually ends among several cations, of which M is only one and needn't be the nearest, so a film's different bonds can give much the same products. In a silicate X may have no second Si, so that the reaction there cuts no bridge between two Si. These reactions missed our thin check against measurements: the lowest energies of reaction were about 1.1 eV (530%) too low, the measured ones lay between our lowest and typical ones, and one of three orders was wrong. In small molecules all four functionals put such tops about 0.2 eV (15%) under CCSD(T)'s, so their agreement doesn't bound the error. A typical value is also unsure by about 0.2 eV (11 to 27%), from the choice of bonds. In films with a metal, a harder search moved values by up to 0.4 eV (about half their size), and a large molecule's typical ones by far more."], "members": [{"member": "Si–C", "r²SCAN+rVV10": 0.93, "r²SCAN": 0.96, "rev-vdW-DF2": 1.0, "PBE0-D3(BJ)": 0.97}, {"member": "Si–CH₃", "r²SCAN+rVV10": 1.7, "r²SCAN": 1.73, "rev-vdW-DF2": 1.61, "PBE0-D3(BJ)": 1.76}, {"member": "Si–H", "r²SCAN+rVV10": 1.47, "r²SCAN": 1.53, "rev-vdW-DF2": 1.45, "PBE0-D3(BJ)": 1.54}, {"member": "Si–N", "note": "M and X stay bonded.", "r²SCAN+rVV10": 0.92, "r²SCAN": 0.94, "rev-vdW-DF2": 0.94, "PBE0-D3(BJ)": 0.94}], "agreement": {"margin": 0.1, "all methods": {"on_each_member's_sign": {"agree": 4, "disagree": 0}, "on_each_pair's_order": {"agree": 5, "disagree": 0, "too_close_to_tell": 1}}, "r²SCAN against r²SCAN+rVV10": {"on_each_member's_sign": {"agree": 4, "disagree": 0}, "on_each_pair's_order": {"agree": 5, "disagree": 0, "too_close_to_tell": 1}, "mean_difference": 0.035, "mean_absolute_difference_as_percent_of_the_mean_size": 2.8, "mean_absolute_difference_in_changes_between_members_as_percent_of_their_mean_size": 4.2}, "rev-vdW-DF2 against r²SCAN+rVV10": {"on_each_member's_sign": {"agree": 4, "disagree": 0}, "on_each_pair's_order": {"agree": 5, "disagree": 0, "too_close_to_tell": 1}, "mean_difference": -0.005, "mean_absolute_difference_as_percent_of_the_mean_size": 4.0, "mean_absolute_difference_in_changes_between_members_as_percent_of_their_mean_size": 18.1}, "PBE0-D3(BJ) against r²SCAN+rVV10": {"on_each_member's_sign": {"agree": 4, "disagree": 0}, "on_each_pair's_order": {"agree": 5, "disagree": 0, "too_close_to_tell": 1}, "mean_difference": 0.0475, "mean_absolute_difference_as_percent_of_the_mean_size": 3.8, "mean_absolute_difference_in_changes_between_members_as_percent_of_their_mean_size": 5.9}}}, {"quantity": "the lowest energy of reaction, in eV", "methods_and_checks": ["Plane-wave PAW DFT in VASP 6.6.1, at Γ, in periodic amorphous cells with no surface, which a learned potential quenched or annealed and DFT relaxed. The learned potential PET-MAD searched the bonds, and r²SCAN+rVV10 repeated a few. The other methods are single points at its structures. A molecule H–Y splits across a bond M–X, to give M–Y and X–H. It reacts, with no second one to help it, and energies have no zero-point term. A top is a path's highest saddle, and its barrier counts from the lowest minimum found before it, inside the film. A lowest value is among the few bonds that DFT repeated, and a typical one is a mean over about three near the potential's median. Energies over the free gas include the strain of making room in a cell of fixed volume, which a surface would spare, and which can outweigh the bonds' own energies in a dense film or for a large molecule. At a metal, Y usually ends among several cations, of which M is only one and needn't be the nearest, so a film's different bonds can give much the same products. In a silicate X may have no second Si, so that the reaction there cuts no bridge between two Si. These reactions missed our thin check against measurements: the lowest energies of reaction were about 1.1 eV (530%) too low, the measured ones lay between our lowest and typical ones, and one of three orders was wrong. In small molecules all four functionals put such tops about 0.2 eV (15%) under CCSD(T)'s, so their agreement doesn't bound the error. A typical value is also unsure by about 0.2 eV (11 to 27%), from the choice of bonds. In films with a metal, a harder search moved values by up to 0.4 eV (about half their size), and a large molecule's typical ones by far more."], "members": [{"member": "Si–C", "r²SCAN+rVV10": -2.24, "r²SCAN": -1.93, "rev-vdW-DF2": -2.06, "PBE0-D3(BJ)": -2.13}, {"member": "Si–CH₃", "r²SCAN+rVV10": -1.56, "r²SCAN": -1.47, "rev-vdW-DF2": -1.46, "PBE0-D3(BJ)": -1.43}, {"member": "Si–H", "r²SCAN+rVV10": -1.27, "r²SCAN": -1.03, "rev-vdW-DF2": -1.21, "PBE0-D3(BJ)": -1.11}, {"member": "Si–N", "r²SCAN+rVV10": -1.91, "r²SCAN": -1.58, "rev-vdW-DF2": -1.6, "PBE0-D3(BJ)": -1.81}], "agreement": {"margin": 0.1, "all methods": {"on_each_member's_sign": {"agree": 4, "disagree": 0}, "on_each_pair's_order": {"agree": 6, "disagree": 0}}, "r²SCAN against r²SCAN+rVV10": {"on_each_member's_sign": {"agree": 4, "disagree": 0}, "on_each_pair's_order": {"agree": 6, "disagree": 0}, "mean_difference": 0.243, "mean_absolute_difference_as_percent_of_the_mean_size": 13.9, "mean_absolute_difference_in_changes_between_members_as_percent_of_their_mean_size": 24.2}, "rev-vdW-DF2 against r²SCAN+rVV10": {"on_each_member's_sign": {"agree": 4, "disagree": 0}, "on_each_pair's_order": {"agree": 6, "disagree": 0}, "mean_difference": 0.163, "mean_absolute_difference_as_percent_of_the_mean_size": 9.3, "mean_absolute_difference_in_changes_between_members_as_percent_of_their_mean_size": 25.5}, "PBE0-D3(BJ) against r²SCAN+rVV10": {"on_each_member's_sign": {"agree": 4, "disagree": 0}, "on_each_pair's_order": {"agree": 6, "disagree": 0}, "mean_difference": 0.125, "mean_absolute_difference_as_percent_of_the_mean_size": 7.2, "mean_absolute_difference_in_changes_between_members_as_percent_of_their_mean_size": 6.1}}}, {"quantity": "a typical top over the free gas, in eV", "methods_and_checks": ["Plane-wave PAW DFT in VASP 6.6.1, at Γ, in periodic amorphous cells with no surface, which a learned potential quenched or annealed and DFT relaxed. The learned potential PET-MAD searched the bonds, and r²SCAN+rVV10 repeated a few. The other methods are single points at its structures. A molecule H–Y splits across a bond M–X, to give M–Y and X–H. It reacts, with no second one to help it, and energies have no zero-point term. A top is a path's highest saddle, and its barrier counts from the lowest minimum found before it, inside the film. A lowest value is among the few bonds that DFT repeated, and a typical one is a mean over about three near the potential's median. Energies over the free gas include the strain of making room in a cell of fixed volume, which a surface would spare, and which can outweigh the bonds' own energies in a dense film or for a large molecule. At a metal, Y usually ends among several cations, of which M is only one and needn't be the nearest, so a film's different bonds can give much the same products. In a silicate X may have no second Si, so that the reaction there cuts no bridge between two Si. These reactions missed our thin check against measurements: the lowest energies of reaction were about 1.1 eV (530%) too low, the measured ones lay between our lowest and typical ones, and one of three orders was wrong. In small molecules all four functionals put such tops about 0.2 eV (15%) under CCSD(T)'s, so their agreement doesn't bound the error. A typical value is also unsure by about 0.2 eV (11 to 27%), from the choice of bonds. In films with a metal, a harder search moved values by up to 0.4 eV (about half their size), and a large molecule's typical ones by far more."], "members": [{"member": "Si–C", "note": "It's over 3 bonds. The potential found a path of this reaction's own at only 15 of 24 random bonds.", "r²SCAN+rVV10": 2.51, "r²SCAN": 2.91, "rev-vdW-DF2": 2.5, "PBE0-D3(BJ)": 2.58}, {"member": "Si–CH₃", "note": "It's over 3 bonds.", "r²SCAN+rVV10": 1.78, "r²SCAN": 2.14, "rev-vdW-DF2": 1.73, "PBE0-D3(BJ)": 1.93}, {"member": "Si–H", "note": "It's over 3 bonds.", "r²SCAN+rVV10": 1.36, "r²SCAN": 1.73, "rev-vdW-DF2": 1.37, "PBE0-D3(BJ)": 1.47}, {"member": "Si–N", "note": "It's over 3 bonds. M and X stay bonded at 1 of them.", "r²SCAN+rVV10": 1.84, "r²SCAN": 2.21, "rev-vdW-DF2": 1.79, "PBE0-D3(BJ)": 1.9}], "agreement": {"margin": 0.1, "all methods": {"on_each_member's_sign": {"agree": 4, "disagree": 0}, "on_each_pair's_order": {"agree": 5, "disagree": 0, "too_close_to_tell": 1}}, "r²SCAN against r²SCAN+rVV10": {"on_each_member's_sign": {"agree": 4, "disagree": 0}, "on_each_pair's_order": {"agree": 5, "disagree": 0, "too_close_to_tell": 1}, "mean_difference": 0.375, "mean_absolute_difference_as_percent_of_the_mean_size": 20.0, "mean_absolute_difference_in_changes_between_members_as_percent_of_their_mean_size": 3.4}, "rev-vdW-DF2 against r²SCAN+rVV10": {"on_each_member's_sign": {"agree": 4, "disagree": 0}, "on_each_pair's_order": {"agree": 5, "disagree": 0, "too_close_to_tell": 1}, "mean_difference": -0.025, "mean_absolute_difference_as_percent_of_the_mean_size": 1.6, "mean_absolute_difference_in_changes_between_members_as_percent_of_their_mean_size": 6.3}, "PBE0-D3(BJ) against r²SCAN+rVV10": {"on_each_member's_sign": {"agree": 4, "disagree": 0}, "on_each_pair's_order": {"agree": 5, "disagree": 0, "too_close_to_tell": 1}, "mean_difference": 0.0975, "mean_absolute_difference_as_percent_of_the_mean_size": 5.2, "mean_absolute_difference_in_changes_between_members_as_percent_of_their_mean_size": 8.8}}}, {"quantity": "a typical barrier, in eV", "methods_and_checks": ["Plane-wave PAW DFT in VASP 6.6.1, at Γ, in periodic amorphous cells with no surface, which a learned potential quenched or annealed and DFT relaxed. The learned potential PET-MAD searched the bonds, and r²SCAN+rVV10 repeated a few. The other methods are single points at its structures. A molecule H–Y splits across a bond M–X, to give M–Y and X–H. It reacts, with no second one to help it, and energies have no zero-point term. A top is a path's highest saddle, and its barrier counts from the lowest minimum found before it, inside the film. A lowest value is among the few bonds that DFT repeated, and a typical one is a mean over about three near the potential's median. Energies over the free gas include the strain of making room in a cell of fixed volume, which a surface would spare, and which can outweigh the bonds' own energies in a dense film or for a large molecule. At a metal, Y usually ends among several cations, of which M is only one and needn't be the nearest, so a film's different bonds can give much the same products. In a silicate X may have no second Si, so that the reaction there cuts no bridge between two Si. These reactions missed our thin check against measurements: the lowest energies of reaction were about 1.1 eV (530%) too low, the measured ones lay between our lowest and typical ones, and one of three orders was wrong. In small molecules all four functionals put such tops about 0.2 eV (15%) under CCSD(T)'s, so their agreement doesn't bound the error. A typical value is also unsure by about 0.2 eV (11 to 27%), from the choice of bonds. In films with a metal, a harder search moved values by up to 0.4 eV (about half their size), and a large molecule's typical ones by far more."], "members": [{"member": "Si–C", "note": "It's over 3 bonds. The potential found a path of this reaction's own at only 15 of 24 random bonds.", "r²SCAN+rVV10": 3.09, "r²SCAN": 3.17, "rev-vdW-DF2": 3.05, "PBE0-D3(BJ)": 3.14}, {"member": "Si–CH₃", "note": "It's over 3 bonds.", "r²SCAN+rVV10": 2.41, "r²SCAN": 2.44, "rev-vdW-DF2": 2.31, "PBE0-D3(BJ)": 2.53}, {"member": "Si–H", "note": "It's over 3 bonds.", "r²SCAN+rVV10": 1.99, "r²SCAN": 2.01, "rev-vdW-DF2": 1.95, "PBE0-D3(BJ)": 2.07}, {"member": "Si–N", "note": "It's over 3 bonds. M and X stay bonded at 1 of them.", "r²SCAN+rVV10": 2.4, "r²SCAN": 2.44, "rev-vdW-DF2": 2.3, "PBE0-D3(BJ)": 2.44}], "agreement": {"margin": 0.1, "all methods": {"on_each_member's_sign": {"agree": 4, "disagree": 0}, "on_each_pair's_order": {"agree": 5, "disagree": 0, "too_close_to_tell": 1}}, "r²SCAN against r²SCAN+rVV10": {"on_each_member's_sign": {"agree": 4, "disagree": 0}, "on_each_pair's_order": {"agree": 5, "disagree": 0, "too_close_to_tell": 1}, "mean_difference": 0.0425, "mean_absolute_difference_as_percent_of_the_mean_size": 1.7, "mean_absolute_difference_in_changes_between_members_as_percent_of_their_mean_size": 5.7}, "rev-vdW-DF2 against r²SCAN+rVV10": {"on_each_member's_sign": {"agree": 4, "disagree": 0}, "on_each_pair's_order": {"agree": 5, "disagree": 0, "too_close_to_tell": 1}, "mean_difference": -0.07, "mean_absolute_difference_as_percent_of_the_mean_size": 2.8, "mean_absolute_difference_in_changes_between_members_as_percent_of_their_mean_size": 7.3}, "PBE0-D3(BJ) against r²SCAN+rVV10": {"on_each_member's_sign": {"agree": 4, "disagree": 0}, "on_each_pair's_order": {"agree": 5, "disagree": 0, "too_close_to_tell": 1}, "mean_difference": 0.0725, "mean_absolute_difference_as_percent_of_the_mean_size": 2.9, "mean_absolute_difference_in_changes_between_members_as_percent_of_their_mean_size": 8.2}}}, {"quantity": "a typical energy of reaction, in eV", "methods_and_checks": ["Plane-wave PAW DFT in VASP 6.6.1, at Γ, in periodic amorphous cells with no surface, which a learned potential quenched or annealed and DFT relaxed. The learned potential PET-MAD searched the bonds, and r²SCAN+rVV10 repeated a few. The other methods are single points at its structures. A molecule H–Y splits across a bond M–X, to give M–Y and X–H. It reacts, with no second one to help it, and energies have no zero-point term. A top is a path's highest saddle, and its barrier counts from the lowest minimum found before it, inside the film. A lowest value is among the few bonds that DFT repeated, and a typical one is a mean over about three near the potential's median. Energies over the free gas include the strain of making room in a cell of fixed volume, which a surface would spare, and which can outweigh the bonds' own energies in a dense film or for a large molecule. At a metal, Y usually ends among several cations, of which M is only one and needn't be the nearest, so a film's different bonds can give much the same products. In a silicate X may have no second Si, so that the reaction there cuts no bridge between two Si. These reactions missed our thin check against measurements: the lowest energies of reaction were about 1.1 eV (530%) too low, the measured ones lay between our lowest and typical ones, and one of three orders was wrong. In small molecules all four functionals put such tops about 0.2 eV (15%) under CCSD(T)'s, so their agreement doesn't bound the error. A typical value is also unsure by about 0.2 eV (11 to 27%), from the choice of bonds. In films with a metal, a harder search moved values by up to 0.4 eV (about half their size), and a large molecule's typical ones by far more."], "members": [{"member": "Si–C", "note": "It's over 3 bonds. The potential found a path of this reaction's own at only 15 of 24 random bonds.", "r²SCAN+rVV10": 0.67, "r²SCAN": 1.07, "rev-vdW-DF2": 0.8, "PBE0-D3(BJ)": 0.69}, {"member": "Si–CH₃", "note": "It's over 3 bonds.", "r²SCAN+rVV10": -1.35, "r²SCAN": -1.28, "rev-vdW-DF2": -1.27, "PBE0-D3(BJ)": -1.23}, {"member": "Si–H", "note": "It's over 3 bonds.", "r²SCAN+rVV10": -1.06, "r²SCAN": -0.78, "rev-vdW-DF2": -0.97, "PBE0-D3(BJ)": -0.91}, {"member": "Si–N", "note": "It's over 3 bonds. M and X stay bonded at 1 of them.", "r²SCAN+rVV10": 0.9, "r²SCAN": 1.26, "rev-vdW-DF2": 1.0, "PBE0-D3(BJ)": 0.95}], "agreement": {"margin": 0.1, "all methods": {"on_each_member's_sign": {"agree": 4, "disagree": 0}, "on_each_pair's_order": {"agree": 6, "disagree": 0}}, "r²SCAN against r²SCAN+rVV10": {"on_each_member's_sign": {"agree": 4, "disagree": 0}, "on_each_pair's_order": {"agree": 6, "disagree": 0}, "mean_difference": 0.278, "mean_absolute_difference_as_percent_of_the_mean_size": 27.9, "mean_absolute_difference_in_changes_between_members_as_percent_of_their_mean_size": 12.6}, "rev-vdW-DF2 against r²SCAN+rVV10": {"on_each_member's_sign": {"agree": 4, "disagree": 0}, "on_each_pair's_order": {"agree": 6, "disagree": 0}, "mean_difference": 0.1, "mean_absolute_difference_as_percent_of_the_mean_size": 10.1, "mean_absolute_difference_in_changes_between_members_as_percent_of_their_mean_size": 1.9}, "PBE0-D3(BJ) against r²SCAN+rVV10": {"on_each_member's_sign": {"agree": 4, "disagree": 0}, "on_each_pair's_order": {"agree": 6, "disagree": 0}, "mean_difference": 0.085, "mean_absolute_difference_as_percent_of_the_mean_size": 8.5, "mean_absolute_difference_in_changes_between_members_as_percent_of_their_mean_size": 5.4}}}]}